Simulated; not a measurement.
{"formula": "NiCo2O4", "space_group": "Imma", "property": "magnetic ground state among collinear orders", "method": {"name": "r²SCAN+U (U = 2.4 eV on Ni and 2.3 eV on Co)", "program": "dft", "known_error": "On oxides and halides with a U in our tests, it told rightly whether a magnet has a net moment or is an antiferromagnet in 158 of 184, missed measured ordered moments by 0.3 μB on average, and gave an order to 10 of 11 that really have none. Its competing phases and elements may have used any of our builds. Put on one zero, their energies agreed within 0.13 meV per atom in nine of ten, but about one magnetic run in fifty ended in another state."}, "notes": ["The moments are spins alone, and a site's is that within a sphere whose radius is about 0.4 of its atom's shortest bond.", "A label such as O2 counts that element's sites, in the structure's order.", "In our tests on oxides of divalent Mn or Ni, the gap in r²SCAN with a U was mostly too narrow, by up to 1.8 eV.", "With a U, an order of the d orbitals can distort a crystal far more than it really does."], "caution": "Some of these results are doubtful; see the notes after them.", "structure": {"cell": {"a": 5.683, "b": 5.911, "c": 7.804}, "sites": [["Ni", "4e", 0, 0.25, 0.6383], ["Co", "4a", 0, 0, 0], ["Co", "4c", 0.25, 0.25, 0.25], ["O", "8h", 0, 0.0377, 0.2427], ["O", "8i", 0.2207, 0.25, 0.0058]], "relaxed_in": "r²SCAN+U (U = 2.4 eV on Ni and 2.3 eV on Co)", "starting_structure": "a calculated one from the Materials Project"}, "values": {"magnetic_order": "antiferromagnetic", "kind_of_order_is_decided_in_this_method": true, "net_moment_μB_per_formula_unit": 0.0, "site_moments_μB": {"Ni": [1.63, -1.63], "O2": [0.05, -0.05]}, "list_of_orders": [{"order": "the ground state's order (spins opposed in half of the Ni–Ni pairs at 3.34 Å and all at 3.65 Å)", "energy_meV_per_magnetic_atom": -24}, {"order": "spins opposed in all of the Ni–Ni pairs at 3.34 Å and none at 3.65 Å", "energy_meV_per_magnetic_atom": -17.7}, {"order": "spins opposed in all of the Ni–Ni pairs at 3.34 Å and half at 3.65 Å", "energy_meV_per_magnetic_atom": -12.9}, {"order": "spins opposed in half of the Ni–Ni pairs at 3.34 Å and half at 3.65 Å", "energy_meV_per_magnetic_atom": -12.3}, {"order": "parallel spins", "energy_meV_per_magnetic_atom": 0}]}, "measured": ["Measured on NiCo2O4 (spinel, Fd-3m): saturation moment per atom 0.214 μB (0 K).", "Measured on NiCo2O4 (spinel, Fd-3m): saturation moment per atom 0.214 μB.", "Measured on NiCo2O4 (spinel, Fd-3m): saturation moment per atom 0.179 μB."], "ground_state": {"method": "r²SCAN+U", "program": "dft", "energy_above_hull_meV_per_atom": 20}, "notes_on_the_results": {"notes": ["By their coarse meshes of k-points, the list's energies can be several meV off.", "The crystal's relaxation began in space group C2/c with 14 atoms in the primitive cell, and ended within 0.03 Å of the higher symmetry of space group Imma.", "Spins are opposed in half of the Ni–Ni pairs at 3.33 Å and in all at 3.66 Å. The spins form (101) layers 1.3 to 3.3 Å apart, two up and two down.", "This is the lowest state found from 20 collinear starts. The list's distances and energies, per Ni, are from rougher runs with fewer k-points, on the structure relaxed from parallel spins. With the two compared states relaxed and with the full k-points, this state lies 24 meV per Ni below parallel spins. The list leaves out further states, from −4.7 up.", "The electrons with a U may settle in several states, and this is the lowest that a search found in this cell. The orbitals with a U have less symmetry than the starting structure, and the atoms were free to follow. A run that starts from free atoms' orbitals, with high parallel spins, ends instead in a metal with moments of 3.0 μB. That lies 340 meV per atom above the lowest state that a search of the orbitals finds, with both on a starting guess that a learned potential had relaxed and DFT hadn't."]}}